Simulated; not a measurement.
{"formula": "Ba2DyNpO6", "space_group": "C2/m", "property": "band gap", "method": {"name": "HSE06, without phonons or spin–orbit coupling", "program": "Our DFT code (and our DFT code for the ground state's spin–orbit coupling)", "known_error": "We have no test on such magnets, and in our tests on four magnetic dioxides of actinides HSE06 missed the measured gap by 0.3 eV on average."}, "notes": ["Whether the gap is direct is judged in the zone of the magnetic cell, which is twice as large as the crystal's primitive cell and folds its bands.", "Real 4f levels can lie within the gap, and absorb light below it.", "Spin–orbit coupling, which is left out, splits a partly filled f shell, and may change this gap markedly.", "The remaining notes are on the crystal's structure and ground state.", "Dy is calculated as trivalent, with its 4f electrons held in the core, so their moment and levels are left out. Its PAW file is pslibrary's, regenerated with an added f projector that was set by agreement with VASP.", "A partly filled 5f shell has several states in r²SCAN, and a calculation can end in one that is up to 0.1 eV per atom above the lowest, with another gap and another ranking of the magnetic orders. An order of the 5f electrons can distort a crystal far more here than it really does: in our tests it strained a cubic one by 3.5%.", "The ground state's moments on neptunium are the spins alone, without the orbital moments that spin–orbit coupling brings. The real moments on neptunium, and their order, may be quite different, or they may vanish.", "r²SCAN puts the filled 5f levels of neptunium too high and the empty ones too low, so the real gap may be much wider than r²SCAN's, as it was by 1.5 to 2 eV in our tests of three dioxides.", "r²SCAN can choose the wrong magnetic order, or give one to a crystal that really has none."], "caution": "The crystal's structure or ground state is in some doubt; see the notes after the results.", "values": {"band_gap_eV": 3.09, "gap_type": "direct", "least_direct_gap_eV": 3.09, "band_gap_with_spin_orbit_eV": null}, "structure": {"cell": {"a": 10.599, "b": 6.118, "c": 6.189, "beta": 125.45}, "sites": [["Ba", "4i", 0.2511, 0, 0.7579], ["Dy", "2a", 0, 0, 0], ["Np", "2d", 0, 0.5, 0.5], ["O", "4i", 0.2571, 0, 0.3261], ["O", "8j", 0.0393, 0.2565, 0.7837]], "relaxed_in": "r²SCAN", "starting_structure": "a calculated one from the Alexandria database"}, "ground_state": {"method": "r²SCAN", "program": "Our DFT code, and our DFT code for spin–orbit coupling", "energy_above_hull_meV_per_atom": 0, "band_gap_eV": 1.09, "band_gap_with_spin_orbit_eV": 0.9, "magnetic_order_without_4f_moments": "antiferromagnetic", "kind_of_order_is_decided_in_this_method": false}, "notes_on_the_results": {"notes": ["HSE06 with spin–orbit coupling isn't set up here for magnets. The change that the coupling makes in r²SCAN would leave a gap of 2.90 eV, but what it does to this partly filled shell there needn't hold in HSE06.", "The remaining notes are on the crystal's structure and ground state.", "The crystal's relaxation began in space group I4/m with 10 atoms in the primitive cell, and didn't keep that symmetry.", "The magnetic order is undecided, since the lowest states are too close to rank with confidence.", "The gap depends on the order: in r²SCAN and on the same k-points, another state, with a net moment of 2.0 μB per formula unit, has a gap that is 0.11 eV narrower.", "The earlier builds can't add it with PAW files that hold 4f electrons in the core. The runs started from the ground state's moments, but not from its filling of the f orbitals, and may have ended in another. The two runs' gaps are 1.02 eV with the coupling and 1.21 eV without it, and the gap that is given adds that change to the ground state's own. The run with the coupling was started afresh, and also from the state without it. The starts ended within 0.1 meV per atom of each other, and the first is given. The spins' common axis was held where it started, and another may be lower in energy."]}, "run_times": {"this_property": ["Our DFT code, HSE06 single point with band energies, 2 runs (20 atoms, 24 k-points, bands at 5 k-points, spin-polarised): 12 to 19 min each on 16 vCPUs.", "Our DFT code, PBEsol+U single point, 2 runs (20 atoms, 12 k-points, spin-polarised): 20 to 68 s each on 4 vCPUs (Intel Xeon).", "Our DFT code, PBEsol+U single point (20 atoms, 12 k-points, spin-polarised): 24 s on 16 vCPUs (AMD EPYC).", "Our DFT code, PBEsol+U search for the lowest filling of the orbitals (20 atoms, 12 k-points, spin-polarised, light settings): 2.0 min on 4 vCPUs (Intel Xeon).", "Together these used 8.7 vCPU-hours."]}}